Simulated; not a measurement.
{"formula": "Ba2YCr3O7", "space_group": "Pmmm", "property": "effective masses", "method": {"name": "r²SCAN+U without spin–orbit coupling or phonons, as the bare bands' conductivity masses, averaged over each edge's carriers at 300 K", "program": "The DFT code and BoltzTraP2 26.3.1", "known_error": "We have no test on magnets, whose masses depend strongly on the functional and the U."}, "notes": ["A carrier's mass is the harmonic mean over directions.", "The distance to the next band is the least at one k-point, among the states within 0.1 eV of the edge.", "The moments are held in their order, which a real crystal may have lost at 300 K. Another order, even of nearly the same energy, can halve or double a heavy mass.", "These masses can depend strongly on the U, and with the same U two codes differed by a quarter in one of our tests. Real carriers in such a crystal may hop as small polarons, which are left out.", "The remaining notes are on the crystal's structure and ground state.", "In our tests on oxides, the gap in r²SCAN with a U missed measured ones by 0.5 eV on average, and was about as often too wide as too narrow.", "r²SCAN+U can choose the wrong magnetic order, or give one to a crystal that really has none."], "caution": "The crystal's structure or ground state is in some doubt; see the notes after the results.", "values": {"electron_mass_mₑ": 1.5, "electron_masses_by_direction_mₑ": {"along a": 0.6, "along b": 2.7, "along c": 39}, "electron_density_of_states_mass_mₑ": 3.9, "effective_density_of_conduction_states_at_300_K_per_cm3": 1.9e+20, "distance_to_the_next_conduction_band_of_its_spin_eV": 0.23, "hole_mass_mₑ": 1.1, "hole_masses_by_direction_mₑ": {"along c": 0.53, "along a": 2.3, "along b": 2.9}, "hole_density_of_states_mass_mₑ": 1.4, "effective_density_of_valence_states_at_300_K_per_cm3": 4.3e+19, "distance_to_the_next_valence_band_of_its_spin_eV": 0.35}, "structure": {"cell": {"a": 3.884, "b": 3.96, "c": 11.391}, "sites": [["Ba", "2q", 0, 0, 0.3191], ["Y", "1a", 0, 0, 0], ["Cr", "1h", 0.5, 0.5, 0.5], ["Cr", "2t", 0.5, 0.5, 0.1471], ["O", "1d", 0.5, 0, 0.5], ["O", "2r", 0, 0.5, 0.1246], ["O", "2s", 0.5, 0, 0.125], ["O", "2t", 0.5, 0.5, 0.3233]], "relaxed_in": "r²SCAN+U (U = 1 eV on Cr)", "starting_structure": "a calculated one from the Materials Project"}, "ground_state": {"method": "r²SCAN+U", "program": "dft", "energy_above_hull_meV_per_atom": 54, "magnetic_order": "antiferromagnetic"}, "notes_on_the_results": {"notes": ["The magnetic cell is twice as large as the crystal's primitive cell. That folds the bands, so the next band can be the same one, brought from another wavevector.", "The remaining notes are on the crystal's structure and ground state.", "The lowest calculated mixture of competing phases rests on the fitted energy of Cr, with which that metal's compounds are usually off by 0.1 eV for each of its atoms, and seldom by over 0.3. Alloys and other metal-rich compounds of Cr are left out in r²SCAN+U, and one of them might lower the mixture."]}, "run_times": {"this_property": ["r²SCAN+U single point with band energies, 6 runs (26 atoms, 144 k-points, spin-polarised): from 25 s (bands at 1 k-point) to 3.2 min (bands at 320 k-points) on 16 vCPUs (AMD EPYC), summing to 9.5 min.", "BoltzTraP2, band interpolation and Boltzmann transport (26 atoms, 8 bands, 469 irreducible k-points): 4 s on 4 vCPUs (AMD EPYC).", "Together these used 2.5 vCPU-hours."]}}